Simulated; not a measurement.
{"material": "amorphous SiO₂/largely crystalline HfO₂ with an oxide layer of 50% C and 50% Sr", "family": "dipole layers between amorphous silica and largely crystalline hafnia", "design": {"dopant": "C", "codopant": "Sr", "share": 50}, "added_cations_1e14_per_cm2": {"C": 3.63, "Sr": 3.63}, "method": "Learned potentials made this structure. NEP89 quenched the two films, and PET-MAD relaxed them, and then, with every mass set to 25 u, melted the middle of the stack at 5000 K, held it at 3200 K for 4.5 ps, cooled it to 1400 K in 9 ps and then to 100 K, and relaxed it. r²SCAN at 500 eV (PAW, Γ point, dipole correction) then relaxed it for up to 12 steps, towards 0.12 eV/Å. Atoms tagged 0 stayed where the potentials put them, and those tagged 2 moved as one body. The undoped stacks' and crystalline oxides' values were calculated beforehand in the DFT code, with the same PAW files. A threshold shift is the vacuum step of a blank, which is the same stack with a layer of HfO₂, less this stack's. In trials with C alone, no chain of bonds joined the silica to the hafnia in 12 of 16 cells. The shift of such a cell is that of two separate faces with the oxide between them, and not of a bonded gate stack. About half of the carbon was free CO₂.", "check_against_measurements": "This method missed its check: for six elements, differences between mean shifts were 0.32 V off, where 0.25 was allowed and predicting no change gives 0.44. That supports a large change's direction, and not its size. The other quantities are unchecked. No measured shift was compared for C. Measured with Sr alone, in other stacks: the most negative of five caps of unknown dose (Kirsch et al., Applied Physics Letters, 2008), whose shifts were 0.25 to 0.6 V in size (Sivasubramani et al., VLSI Symposium 2007).", "limits": "There is no silicon channel, gate metal or fixed charge, and the layer was put at the interface by hand. The potentials have no explicit long-range electrostatics. PET-MAD's energies favour large dipoles more than r²SCAN's do, so it probably exaggerates differences between layers. The slab's free faces can set its gap. The melt's height is fixed by an assumed volume for each oxide, which the added thickness mostly repeats.", "note": "This is one small glass. Its step scatters from glass to glass by 0.6 to 1.2 V, depending on the layer, so only the mean of many is a prediction. A state's shares are as the DFT code divides it among the atoms, and another division would give other shares.", "zero_of_the_shifts": "The blank only adds HfO₂ to HfO₂, which should shift nothing, yet its vacuum step lies 0.26 ± 0.05 V from that of the stack with no layer, for an unknown cause. So the zero of these shifts is unsure by about that much, and those from the blank were mostly more negative than the measured ones.", "threshold_shift_of_all_cells_V": {"mean": -0.908, "standard_error": 0.102, "cells": 125, "mean_from_the_stack_with_no_layer": -0.639}, "left_out_of_the_mean_because": "the gap was under 0.2 eV", "r2SCAN": {"vacuum_step_hafnia_less_silica_eV": 0.906, "slab_gap_eV": 0.028, "highest_filled_state_shares": {"Si": 0.0, "O": 0.95, "Hf": 0.05, "C": 0.0, "Sr": 0.0}, "lowest_empty_state_shares": {"Si": 0.0, "O": 0.97, "Hf": 0.03, "C": 0.0, "Sr": 0.0}, "threshold_shift_V": -1.302, "largest_force_left_eV_per_angstrom": 1.254, "dopants": {"C": {"effective_coordination_number": 2.46, "oxygen_bond_angstrom": 1.247, "share_of_its_oxygens_on_Si": 0.1, "share_of_its_oxygens_on_Hf": 0.5}, "Sr": {"effective_coordination_number": 4.99, "oxygen_bond_angstrom": 2.539, "share_of_its_oxygens_on_Si": 0.12, "share_of_its_oxygens_on_Hf": 0.71}}, "Si_O_Si_bridges": 46, "oxygens_on_one_Si": 4, "O_O_bonds": 0}, "structure_from_the_learned_potentials": {"cell_angstrom": [10.5, 10.5, 31.0], "elements": "Si O O Si Si Si Si O O Si Si O Si O O O O O O Si O O Si O O O O Si O Si O Si O O O O O O Si O O O Si O Si O Si Si O Si O Si Si O O Si O O O O O O O Si O Si O O O O O O O O O O Hf O O O O O O Hf Hf O Hf Hf Hf Hf O Hf O O Hf Hf Hf O O O O O O Hf Hf O O O O O O O Hf O O Hf O O O O O Hf O Hf O O O O O O O Hf O Hf O Hf Hf O O O Hf O Hf Hf C O Sr C O O Sr O O O Sr O Sr O O O C O C O", "tags": "11100111110010101000110110011010100010101011100001110010100110110111010111121121121111111211121121112122112111212211122121112212122112112111221111111111111111111111", "positions_angstrom": [[0.789, 0.746, 13.157], [4.148, 4.258, 11.006], [3.482, 7.957, 11.764], [3.596, 3.694, 6.794], [5.059, 10.08, 8.614], [7.568, 4.584, 12.253], [0.972, 6.096, 14.382], [10.468, 2.168, 13.346], [1.581, 0.408, 14.476], [1.989, 7.325, 11.65], [6.963, 6.134, 8.382], [6.933, 4.547, 8.672], [10.069, 9.338, 11.17], [4.485, 0.013, 5.404], [6.126, 4.066, 12.738], [4.47, 0.942, 7.918], [1.859, 0.96, 11.939], [0.477, 1.61, 8.061], [4.698, 9.013, 7.466], [1.615, 8.083, 7.253], [0.725, 4.482, 14.18], [10.206, 5.792, 9.528], [4.222, 6.594, 6.747], [0.29, 4.228, 11.623], [8.0, 3.781, 10.894], [10.227, 4.294, 7.403], [6.672, 10.283, 8.781], [4.612, 9.056, 11.449], [4.015, 2.411, 12.846], [5.058, 1.201, 6.401], [8.735, 4.16, 13.293], [3.952, 9.093, 6.002], [10.02, 10.358, 9.897], [4.401, 7.62, 5.466], [2.312, 8.982, 6.044], [0.42, 6.954, 7.181], [1.848, 6.29, 15.7], [8.428, 6.353, 7.679], [4.323, 3.147, 9.816], [5.656, 6.439, 7.489], [0.894, 8.375, 11.085], [4.059, 3.789, 8.342], [3.424, 1.277, 11.844], [3.532, 1.809, 10.312], [7.244, 3.266, 9.572], [4.502, 2.638, 5.95], [7.608, 0.792, 7.882], [0.862, 3.185, 7.878], [8.03, 2.126, 8.753], [7.349, 7.559, 11.178], [10.198, 10.178, 12.554], [0.859, 4.944, 10.306], [9.959, 5.845, 7.92], [2.048, 3.235, 6.778], [8.707, 8.437, 11.184], [10.395, 0.1, 8.315], [6.907, 7.094, 9.685], [1.39, 3.783, 9.305], [3.802, 5.15, 6.146], [4.388, 9.557, 9.945], [4.276, 10.41, 12.326], [8.996, 0.065, 7.453], [1.673, 6.863, 13.15], [4.506, 3.97, 12.594], [0.916, 9.347, 8.054], [10.282, 3.735, 13.069], [5.839, 2.591, 9.941], [6.088, 8.467, 11.745], [6.688, 1.162, 6.566], [1.996, 6.024, 10.691], [2.917, 7.122, 7.662], [7.533, 6.194, 12.036], [3.974, 2.536, 21.425], [5.327, 4.706, 18.714], [7.01, 8.453, 21.5], [6.759, 0.296, 25.596], [0.86, 7.256, 17.637], [0.914, 2.353, 18.743], [8.689, 6.072, 23.956], [1.239, 3.809, 21.052], [4.758, 8.699, 19.47], [9.953, 4.032, 23.215], [3.168, 3.966, 17.01], [7.721, 2.058, 19.517], [5.914, 5.263, 20.775], [3.767, 4.905, 13.653], [5.701, 9.741, 20.958], [3.279, 5.359, 18.65], [0.195, 2.387, 22.285], [5.286, 5.872, 24.466], [9.182, 7.567, 21.928], [5.582, 2.348, 22.589], [1.074, 8.188, 21.33], [3.599, 9.464, 24.424], [2.749, 8.566, 20.477], [10.382, 5.978, 22.554], [7.625, 7.65, 23.25], [3.778, 5.22, 20.631], [2.809, 0.545, 16.913], [4.284, 6.502, 17.139], [6.671, 4.874, 25.44], [0.632, 0.119, 17.198], [0.391, 7.573, 23.72], [5.519, 9.915, 24.406], [0.25, 0.427, 19.525], [3.67, 7.766, 22.134], [7.433, 2.739, 23.506], [6.229, 6.088, 22.645], [6.645, 3.456, 21.012], [3.816, 10.287, 21.562], [2.011, 2.536, 23.341], [9.909, 5.765, 20.495], [2.763, 0.607, 23.168], [6.084, 7.943, 24.576], [5.695, 4.329, 15.701], [5.839, 7.893, 17.955], [9.476, 2.414, 20.643], [6.404, 0.328, 22.789], [4.645, 4.159, 23.443], [7.455, 8.798, 18.702], [3.532, 6.604, 24.968], [2.888, 4.108, 22.274], [2.479, 7.207, 18.929], [8.765, 7.812, 19.945], [8.567, 9.33, 23.867], [9.911, 0.864, 23.311], [10.374, 8.535, 18.744], [8.924, 2.46, 25.545], [8.943, 0.888, 18.517], [1.86, 5.698, 22.934], [4.479, 1.35, 23.992], [3.962, 5.148, 15.686], [10.236, 8.112, 15.928], [8.201, 0.988, 24.427], [9.416, 9.823, 20.719], [10.244, 9.339, 22.558], [8.325, 4.115, 24.641], [6.434, 2.245, 17.89], [1.173, 0.806, 21.399], [6.151, 0.943, 20.178], [2.482, 7.731, 23.724], [1.478, 9.662, 23.472], [10.396, 4.051, 19.483], [6.736, 4.099, 17.38], [8.442, 6.031, 17.08], [1.146, 5.203, 18.253], [3.8, 9.7, 15.137], [9.502, 7.759, 14.93], [8.47, 8.34, 14.611], [9.247, 6.612, 17.886], [8.533, 9.775, 16.838], [7.104, 6.453, 19.825], [5.695, 9.072, 16.474], [2.088, 8.941, 16.826], [1.234, 2.464, 16.374], [9.925, 6.693, 14.254], [3.71, 1.46, 19.264], [7.176, 6.368, 17.115], [8.546, 1.682, 15.511], [2.122, 10.122, 19.347], [7.968, 2.555, 15.941], [8.451, 3.824, 18.639], [1.829, 10.189, 17.037], [8.764, 5.089, 16.326]]}, "structure_after_r2SCAN": {"cell_angstrom": [10.5, 10.5, 31.0], "elements": "Si O O Si Si Si Si O O Si Si O Si O O O O O O Si O O Si O O O O Si O Si O Si O O O O O O Si O O O Si O Si O Si Si O Si O Si Si O O Si O O O O O O O Si O Si O O O O O O O O O O Hf O O O O O O Hf Hf O Hf Hf Hf Hf O Hf O O Hf Hf Hf O O O O O O Hf Hf O O O O O O O Hf O O Hf O O O O O Hf O Hf O O O O O O O Hf O Hf O Hf Hf O O O Hf O Hf Hf C O Sr C O O Sr O O O Sr O Sr O O O C O C O", "tags": "11100111110010101000110110011010100010101011100001110010100110110111010111121121121111111211121121112122112111212211122121112212122112112111221111111111111111111111", "positions_angstrom": [[0.621, 0.775, 13.188], [4.112, 4.284, 10.981], [3.337, 7.993, 11.744], [3.596, 3.694, 6.794], [5.059, 10.08, 8.614], [7.428, 4.612, 12.259], [0.666, 6.243, 14.379], [10.359, 2.22, 13.524], [1.304, 0.282, 14.518], [1.844, 7.364, 11.762], [6.963, 6.134, 8.382], [6.933, 4.547, 8.672], [9.94, 9.368, 11.168], [4.485, 0.013, 5.404], [5.991, 4.141, 12.797], [4.47, 0.942, 7.918], [1.735, 1.07, 12.034], [0.477, 1.61, 8.061], [4.698, 9.013, 7.466], [1.615, 8.083, 7.253], [0.565, 4.658, 14.016], [10.195, 5.78, 9.528], [4.222, 6.594, 6.747], [0.102, 4.024, 11.53], [7.856, 3.771, 10.927], [10.227, 4.294, 7.403], [6.672, 10.283, 8.781], [4.488, 9.083, 11.446], [3.904, 2.474, 12.859], [5.058, 1.201, 6.401], [8.595, 4.172, 13.292], [3.952, 9.093, 6.002], [9.984, 10.359, 9.878], [4.401, 7.62, 5.466], [2.312, 8.982, 6.044], [0.42, 6.954, 7.181], [1.356, 6.295, 15.811], [8.428, 6.353, 7.679], [4.273, 3.142, 9.822], [5.656, 6.439, 7.489], [0.741, 8.373, 11.143], [4.059, 3.789, 8.342], [3.31, 1.327, 11.877], [3.435, 1.837, 10.335], [7.189, 3.248, 9.564], [4.502, 2.638, 5.95], [7.608, 0.792, 7.882], [0.862, 3.185, 7.878], [8.03, 2.126, 8.753], [7.235, 7.582, 11.18], [10.018, 10.286, 12.501], [0.777, 4.88, 10.346], [9.959, 5.845, 7.92], [2.048, 3.235, 6.778], [8.569, 8.496, 11.177], [10.395, 0.1, 8.315], [6.868, 7.102, 9.672], [1.39, 3.783, 9.305], [3.802, 5.15, 6.146], [4.348, 9.571, 9.927], [4.131, 10.439, 12.301], [8.996, 0.065, 7.453], [1.564, 7.121, 13.344], [4.378, 4.035, 12.596], [0.916, 9.347, 8.054], [10.132, 3.748, 13.045], [5.782, 2.556, 9.901], [5.95, 8.453, 11.735], [6.688, 1.162, 6.566], [1.816, 5.956, 10.964], [2.917, 7.122, 7.662], [7.438, 6.217, 12.028], [3.317, 2.201, 21.485], [4.74, 4.409, 18.724], [6.402, 8.184, 21.521], [6.1, 0.022, 25.64], [0.276, 7.004, 17.674], [0.322, 2.147, 18.772], [8.03, 5.798, 24.0], [0.574, 3.559, 21.112], [4.18, 8.405, 19.573], [9.294, 3.758, 23.259], [2.569, 3.792, 16.946], [7.119, 1.806, 19.532], [5.291, 4.979, 20.782], [3.572, 4.994, 13.59], [5.122, 9.532, 21.036], [2.708, 5.114, 18.628], [-0.454, 2.12, 22.34], [4.628, 5.598, 24.51], [8.558, 7.31, 21.996], [4.905, 2.144, 22.712], [0.432, 7.947, 21.348], [2.941, 9.19, 24.468], [2.168, 8.394, 20.386], [9.712, 5.66, 22.593], [6.967, 7.376, 23.294], [3.167, 4.876, 20.63], [2.262, 0.308, 16.999], [3.804, 6.246, 17.148], [6.012, 4.6, 25.484], [0.071, -0.075, 17.277], [-0.268, 7.299, 23.764], [4.86, 9.641, 24.45], [-0.352, 0.274, 19.534], [2.851, 7.437, 22.087], [6.774, 2.465, 23.55], [5.55, 5.83, 22.659], [5.987, 3.162, 21.045], [3.223, 9.925, 21.654], [1.352, 2.261, 23.385], [9.239, 5.478, 20.565], [2.104, 0.333, 23.212], [5.426, 7.669, 24.62], [5.145, 4.014, 15.724], [5.325, 7.591, 18.074], [8.888, 2.103, 20.644], [5.746, 0.054, 22.832], [3.986, 3.885, 23.486], [6.96, 8.518, 18.712], [2.874, 6.33, 25.012], [2.225, 3.829, 22.281], [1.956, 6.968, 18.921], [8.18, 7.508, 19.984], [7.909, 9.056, 23.911], [9.253, 0.59, 23.355], [9.934, 8.227, 18.943], [8.265, 2.185, 25.589], [8.328, 0.611, 18.535], [1.201, 5.424, 22.977], [3.821, 1.076, 24.036], [3.492, 4.955, 15.66], [9.488, 7.913, 16.117], [7.542, 0.714, 24.47], [8.83, 9.555, 20.757], [9.567, 9.107, 22.63], [7.667, 3.841, 24.685], [5.832, 2.011, 17.901], [0.55, 0.535, 21.479], [5.568, 0.632, 20.103], [1.824, 7.457, 23.768], [0.819, 9.388, 23.516], [9.798, 3.818, 19.494], [6.192, 3.856, 17.401], [7.915, 5.796, 17.121], [0.578, 4.973, 18.323], [3.246, 9.307, 15.266], [9.027, 7.764, 14.923], [8.067, 8.393, 14.484], [8.693, 6.329, 17.999], [7.649, 9.658, 16.765], [6.437, 6.211, 19.807], [5.196, 8.813, 16.595], [1.494, 8.733, 16.922], [0.725, 2.215, 16.372], [9.651, 6.857, 14.153], [3.3, 1.351, 19.159], [6.645, 6.122, 17.127], [7.528, 1.444, 15.018], [1.575, 10.015, 19.428], [7.289, 2.345, 15.68], [7.864, 3.572, 18.669], [1.265, 9.982, 17.115], [8.281, 4.896, 16.337]]}, "run_times": ["melt and quench of 2 cells with the learned potential PET-MAD, 64 runs (164 atoms): 3,120 to 6,365 s each on 4 vCPUs (AMD EPYC, Intel Xeon).", "r²SCAN relaxation, 126 runs (164 atoms): 110 to 1,113 s each on 16 vCPUs (AMD EPYC, Intel Xeon).", "HSE06 single point, 4 runs (164 atoms): 417 to 576 s each on 16 vCPUs (AMD EPYC)."]}